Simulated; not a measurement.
{"formula": "Pb3Al2F12", "space_group": "P2_1/c", "property": "refractive index and optical absorption", "method": {"name": "r²SCAN by independent particles, moved to HSE06's gap, without excitons, local fields, phonons or spin–orbit coupling", "program": "dft", "known_error": "In our tests on 54 crystals with direct gaps over 1.2 eV, it missed the refractive index measured below the gap by 3% on average, while Abbe numbers were about a quarter too high, and absorption near the edge was often only half the measured."}, "notes": ["If p, d or f levels of Pb form a band edge, spin–orbit coupling mixes them, which can shrink the spread between polarisations.", "The onsets share the error of HSE06's gap. In our tests on ten halides of Tl or Pb, HSE06 without spin–orbit coupling missed the measured gap by 0.3 eV on average, either way.", "In our tests on five halides of Tl or Pb, HSE06's gap with the coupling was 0.4 to 1.0 eV narrower than the measured one.", "The remaining notes are on the crystal's structure and ground state.", "Without spin–orbit coupling, the gap in r²SCAN of a halide of Tl or Pb is typically about 10% too narrow.", "With spin–orbit coupling a gap in r²SCAN is usually too narrow, so it needn't be nearer the real one than the gap without."], "caution": "Some of these results are doubtful; see the notes after them.", "values": {"refractive_index_at_long_wavelengths": 1.67, "electronic_permittivity": 2.78, "refractive_index_at_589_nm": 1.69, "refractive_index_at_589_nm_by_polarisation": {"perpendicular to the bc plane": 1.68, "along c": 1.69, "along b": 1.69}, "birefringence_at_long_wavelengths": 0.011, "birefringence_at_589_nm": 0.011, "abbe_number": 49, "onset_of_direct_absorption_at_1_per_μm_eV": 6.69, "onset_above_band_gap_eV": 0.03, "onset_of_direct_absorption_at_10_per_μm_eV": 6.89, "direct_absorption_at_589_nm_per_μm": 0, "efficiency_of_an_ideal_solar_cell_0.5_μm_thick_by_direct_absorption_percent": 0.0}, "structure": {"cell": {"a": 9.424, "b": 9.576, "c": 13.72, "beta": 132.63}, "sites": [["Pb", "4e", 0.1554, 0.1158, 0.171], ["Pb", "4e", 0.2118, 0.5023, 0.0016], ["Pb", "4e", 0.2689, 0.7153, 0.2866], ["Al", "4e", 0.2285, 0.1383, 0.9183], ["Al", "4e", 0.4457, 0.6496, 0.6276], ["F", "4e", 0.052, 0.6338, 0.0576], ["F", "4e", 0.0659, 0.0819, 0.9372], ["F", "4e", 0.063, 0.2299, 0.3011], ["F", "4e", 0.1356, 0.0147, 0.7921], ["F", "4e", 0.2402, 0.7152, 0.4666], ["F", "4e", 0.28, 0.5351, 0.8417], ["F", "4e", 0.2995, 0.5967, 0.6599], ["F", "4e", 0.3382, 0.2363, 0.5489], ["F", "4e", 0.3427, 0.0815, 0.7179], ["F", "4e", 0.4015, 0.2022, 0.906], ["F", "4e", 0.4134, 0.0175, 0.0489], ["F", "4e", 0.4841, 0.6775, 0.1941]], "relaxed_in": "r²SCAN", "starting_structure": "a measured one from the Crystallography Open Database"}, "ground_state": {"method": "r²SCAN", "program": "dft", "energy_above_hull_meV_per_atom": 0, "magnetic_order": "none"}, "notes_on_the_results": {"notes": ["Every transition is moved up by 0.91 eV, which makes the least direct gap 6.69 eV, as in HSE06. The band gap in HSE06 is 6.65 eV, and without phonons nothing is absorbed between the two.", "The transition across r²SCAN's least direct gap, at Γ, is allowed: its Kane energy 2|p|²/m is 1.45 eV, as a mean over polarisations. That is summed over the 2 transitions within about 0.03 eV of the lowest.", "Some polarisation reaches 1 per μm at 6.69 eV, and at 6.87 eV all of them do, a spread of 0.19 eV. The first polarisation lies at 4° from a and the last along b, 90° apart.", "Up to 14 eV, the mean ε₂, smoothed by 0.1 eV, has a peak of 4.4 at 9.1 eV.", "Spin–orbit coupling, which is left out, narrows the least direct gap by 0.55 eV, and may move the onsets by as much.", "The remaining notes are on the crystal's structure and ground state.", "The ground state's band edges weren't searched for again with spin–orbit coupling, so its gap with that may be too wide."]}, "run_times": {"this_property": ["HSE06 single point with band energies (68 atoms, 8 k-points, bands at 5 k-points): 50 s on 32 vCPUs (Intel Xeon).", "r²SCAN single point with independent-particle optics (68 atoms, 3×3×3 k-mesh, 474 bands, k·p interpolation between the k-points): 1.9 min on 16 vCPUs (AMD EPYC).", "r²SCAN single point with independent-particle optics (68 atoms, 3×3×3 k-mesh, 1 k-point for the optics, 136 empty bands): 52 s on 16 vCPUs (AMD EPYC).", "Together these used 71 vCPU-minutes."]}}